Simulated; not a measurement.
{"formula": "Cu2InSeS2", "space_group": "Cc", "property": "band gap", "method": {"name": "HSE06, without phonons or spin–orbit coupling", "program": "dft", "known_error": "In our tests HSE06 closed several narrow gaps, of up to 0.3 eV, and an optical one of 0.75 eV. A zero can also be false where the real crystal has a lower symmetry."}, "notes": ["The calculation keeps the crystal's symmetry, so it could miss a gap that needs orbitals or charges to order, or atoms to pair."], "values": {"band_gap_eV": 0.0, "band_gap_with_spin_orbit_eV": null}, "structure": {"cell": {"a": 6.781, "b": 11.669, "c": 6.738, "beta": 110.32}, "sites": [["Cu", "4a", 0, 0.0736, 0], ["Cu", "4a", 0.0056, 0.2457, 0.4799], ["In", "4a", 0.489, 0.0878, 0.4854], ["Se", "4a", 0.1323, 0.233, 0.8574], ["S", "4a", 0.0999, 0.0821, 0.3568], ["S", "4a", 0.1374, 0.4091, 0.3819]], "relaxed_in": "r²SCAN", "starting_structure": "a calculated one from the Open Quantum Materials Database"}, "ground_state": {"method": "r²SCAN", "program": "dft", "energy_above_hull_meV_per_atom": 3, "band_gap_eV": 0.0, "magnetic_order": "none"}, "notes_on_the_results": {"notes": ["HSE06 with spin–orbit coupling wasn't run, since so plain a metal would have no gap with it either."]}, "run_times": {"this_property": ["HSE06 single point with band energies (12 atoms, 4×4×4 k-mesh, bands at 4 k-points): 50 s on 16 vCPUs (AMD EPYC).", "HSE06 single point (12 atoms, 4×4×4 k-mesh): 33 s on 16 vCPUs (AMD EPYC).", "Together these used 22 vCPU-minutes."]}}